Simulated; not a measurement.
{"series": "Re on Cd's site in different crystals", "what_changes": "the host, in order of its band gap", "about": "These values are gathered from the members' own records, and the series may have further members that aren't given here. A pair of members is compared in the methods that have both. The methods disagree on it if two put it in opposite orders, each by more than any stated margin, and it's otherwise too close to tell if one is within that margin. Signs are counted likewise. A percentage is null where the mean size is within the margin. Agreement between methods doesn't show that they're right.", "quantities": [{"quantity": "the donor level, at which it stops being positive, in eV below the conduction-band bottom", "methods_and_checks": ["Each member is one guest atom in a supercell at one k-point, corrected for the cell's size, and usually by a larger cell in r²SCAN, which in narrow gaps has four. With VASP its structures were searched for in PBEsol and relaxed in r²SCAN, with rVV10 where that is named. The hybrids HSE06 and DD-RSH-CAM, in our DFT code, start mainly from those and from each other's, and r²SCAN's levels are set against HSE06's band edges, so the three aren't independent. Spin–orbit coupling is left out. Where an element has several sites, members may be on different ones. A value that isn't settled is left out, and the members' own records have further doubts. On 104 measured levels r²SCAN was 14% of the gap off on average, which passed our mark. It missed on 3d metals on a site and in Ge. On 105 measured levels HSE06 was 13% of the gap off on average, which passed our mark. It missed on 3d metals on a site, on interstitials and in Ge. On 98 measured levels DD-RSH-CAM was 16% of the gap off on average, which passed our mark. It missed on 3d metals on a site, on interstitials, in Ge, on single acceptors, on interstitial hydrogen and on 3d metals. The tests of the method as it's run here weren't blind: the calculation, and our rules for which values count, were refined after results on those cases had been seen, though nothing was fitted to them. In earlier blind tests against measurement, all three passed our mark on hydrogen and missed it on single donors, and r²SCAN passed it on 3d metals and missed it on single acceptors. A level in the gap is never negative, so the tally of signs says nothing here."], "members": [{"member": "CdSe (P6_3mc)", "r²SCAN+rVV10": 0.15, "HSE06": 0.33, "DD-RSH-CAM": 0.86}, {"member": "CdTe (F-43m)", "note": "It rests on a trapped carrier's orbital in r²SCAN+rVV10.", "r²SCAN+rVV10": 0.32, "HSE06": 0.76, "DD-RSH-CAM": 1.22}, {"member": "CdS (F-43m)", "note": "A hydrogen-like model gives it in r²SCAN.", "r²SCAN": 0.03, "HSE06": 0.13, "DD-RSH-CAM": 0.74}, {"member": "CdS (P6_3mc)", "r²SCAN+rVV10": 0.16, "HSE06": 0.32, "DD-RSH-CAM": 0.9}, {"member": "Mg3CdTe4 (P-43m)", "r²SCAN+rVV10": 1.72, "HSE06": 1.88, "DD-RSH-CAM": 2.42}], "agreement": {"margin": 0.05, "all methods": {"on_each_member's_sign": {"agree": 4, "disagree": 0, "too_close_to_tell": 1}, "on_each_pair's_order": {"agree": 9, "disagree": 0, "too_close_to_tell": 1}}, "DD-RSH-CAM against HSE06": {"on_each_member's_sign": {"agree": 5, "disagree": 0}, "on_each_pair's_order": {"agree": 9, "disagree": 0, "too_close_to_tell": 1}, "mean_difference": 0.544, "mean_absolute_difference_as_percent_of_the_mean_size": 79.5, "mean_absolute_difference_in_changes_between_members_as_percent_of_their_mean_size": 8.9}, "r²SCAN+rVV10 against HSE06": {"on_each_member's_sign": {"agree": 4, "disagree": 0}, "on_each_pair's_order": {"agree": 5, "disagree": 0, "too_close_to_tell": 1}, "mean_difference": -0.235, "mean_absolute_difference_as_percent_of_the_mean_size": 28.6, "mean_absolute_difference_in_changes_between_members_as_percent_of_their_mean_size": 16.8}}}, {"quantity": "formation energy from the elements at 0 K, with the Fermi level in mid-gap, in eV", "methods_and_checks": ["The guest comes from its element at 0 K, and any atom that it replaces returns to its own, so no compound limits their chemical potentials. The Fermi level is in the middle of HSE06's gap, and each method has its own lowest charge there. The elements have r²SCAN's structures and magnetic orders in each method, but for weak moments and moves worth under 0.05 eV, and any change that r²SCAN found in a larger supercell is added in each. Unless it's noted otherwise, the r²SCAN and rev-vdW-DF2 values are VASP's, shifted by our DFT code's difference from it on single points in r²SCAN. The HSE06 value comes from the same code and supercells as its levels, with no dispersion forces. The rev-vdW-DF2 value comes from single points in VASP on r²SCAN's structures and spins, at each charge within 0.5 eV of the lowest in r²SCAN. HSE06's and rev-vdW-DF2's formation energies haven't been checked against measurements."], "members": [{"member": "CdSe (P6_3mc)", "note": "HSE06's value rests on elemental Re, and a hybrid is poorly suited to a metal with partly filled d bands.", "r²SCAN+rVV10": 3.98, "HSE06": 3.68, "rev-vdW-DF2": 3.82}, {"member": "CdTe (F-43m)", "note": "HSE06's value rests on elemental Re, and a hybrid is poorly suited to a metal with partly filled d bands.", "r²SCAN+rVV10": 4.31, "HSE06": 4.15, "rev-vdW-DF2": 4.17}, {"member": "CdS (F-43m)", "note": "HSE06's value rests on elemental Re, and a hybrid is poorly suited to a metal with partly filled d bands.", "r²SCAN": 3.19, "HSE06": 3.09, "rev-vdW-DF2": 3.2}, {"member": "CdS (P6_3mc)", "note": "HSE06's value rests on elemental Re, and a hybrid is poorly suited to a metal with partly filled d bands.", "r²SCAN+rVV10": 3.47, "HSE06": 3.2, "rev-vdW-DF2": 3.37}, {"member": "Mg3CdTe4 (P-43m)", "note": "HSE06's value rests on elemental Re, and a hybrid is poorly suited to a metal with partly filled d bands.", "r²SCAN+rVV10": 4.62, "HSE06": 4.16, "rev-vdW-DF2": 5.05}], "agreement": {"margin": 0.1, "all methods": {"on_each_member's_sign": {"agree": 5, "disagree": 0}, "on_each_pair's_order": {"agree": 9, "disagree": 0, "too_close_to_tell": 1}}, "rev-vdW-DF2 against HSE06": {"on_each_member's_sign": {"agree": 5, "disagree": 0}, "on_each_pair's_order": {"agree": 9, "disagree": 0, "too_close_to_tell": 1}, "mean_difference": 0.266, "mean_absolute_difference_as_percent_of_the_mean_size": 7.3, "mean_absolute_difference_in_changes_between_members_as_percent_of_their_mean_size": 58.3}, "r²SCAN+rVV10 against HSE06": {"on_each_member's_sign": {"agree": 4, "disagree": 0}, "on_each_pair's_order": {"agree": 5, "disagree": 0, "too_close_to_tell": 1}, "mean_difference": 0.297, "mean_absolute_difference_as_percent_of_the_mean_size": 7.8, "mean_absolute_difference_in_changes_between_members_as_percent_of_their_mean_size": 27.8}}}]}